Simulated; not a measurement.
{"formula": "LaYRu", "space_group": "P2_1/c", "property": "plasma frequency and Fermi velocity", "method": {"name": "r²SCAN", "program": "The DFT code and BoltzTraP2 26.3.1", "known_error": "In our tests on 28 metals, its plasma frequencies missed the measured ones by 13% in the median and were mostly too high, most of all in the magnets Fe and FeSn, at 1.7 and 2.6 times the measured."}, "notes": ["BoltzTraP2 interpolated the bands from 3380 irreducible k-points. The sums over the Fermi surface are at 300 K, without spin–orbit coupling. The plasma frequency is Drude's, unscreened. All electrons are taken to have one mean free path λ, which isn't calculated. Correlations that make electrons heavier are left out."], "values": {"plasma_frequency_eV": 1.6, "rms_fermi_velocity_1e5_m_per_s": 2.43, "resistivity_times_mean_free_path_1e-16_ohm_m2": 50.7, "lowest_plasma_frequency_eV": 1.4, "highest_plasma_frequency_eV": 1.87, "resistivity_times_mean_free_path_along_best_axis_1e-16_ohm_m2": 37.3, "resistivity_times_mean_free_path_along_worst_axis_1e-16_ohm_m2": 69.7}, "structure": {"cell": {"a": 6.66, "b": 6.909, "c": 9.987, "beta": 130.08}, "sites": [["La", "4e", 0.1552, 0.0633, 0.3884], ["Y", "4e", 0.3673, 0.5664, 0.6067], ["Ru", "4e", 0.3139, 0.7492, 0.3293]], "relaxed_in": "r²SCAN", "starting_structure": "a calculated one from the Alexandria database"}, "ground_state": {"method": "r²SCAN", "program": "dft", "energy_above_hull_meV_per_atom": 58, "magnetic_order": "none"}, "notes_on_the_results": {"notes": ["The plasma frequency is 1.87 eV at 6° from a, 1.49 along b and 1.40 at 6° from the normal to the ab plane, with a root mean square of 1.60. On their own k-mesh, these sums have 0.49 states per eV and atom at the Fermi level.", "The resistivity times λ is 37.3 × 10⁻¹⁶ Ω m² at 8° from a, 55.5 along b and 69.7 at 8° from the normal to the ab plane, with a harmonic mean of 50.7."]}, "run_times": {"this_property": ["r²SCAN single point with band energies, 11 runs (12 atoms, 128 k-points): from 13 s (bands at 172 k-points) to 66 s (bands at 1,190 k-points) on 16 vCPUs, summing to 7.7 min.", "BoltzTraP2, band interpolation and Boltzmann transport, 4 runs (12 atoms): from 2 s (8 bands, 66 irreducible k-points) to 6 s (8 bands, 1,190 irreducible k-points) on 4 vCPUs (Intel Xeon), summing to 15 s.", "BoltzTraP2, band interpolation and Boltzmann transport (12 atoms, 8 bands, 3,380 irreducible k-points): 26 s on 32 vCPUs (AMD EPYC).", "Together these used 2.3 vCPU-hours."]}}